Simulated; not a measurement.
{"formula": "Ag2PbGaF8", "space_group": "P2/m", "property": "effective masses", "method": {"name": "r²SCAN without spin–orbit coupling or phonons, as the bare bands' conductivity masses, averaged over each edge's carriers at 300 K", "program": "The DFT code and BoltzTraP2 26.3.1"}, "notes": ["A carrier's mass is the harmonic mean over directions.", "The distance to the next band is the least at one k-point, among the states within 0.1 eV of the edge.", "The moments are held in their order, which a real crystal may have lost at 300 K. Another order, even of nearly the same energy, can halve or double a heavy mass.", "Values are capped at 50 mₑ. A heavier mass is only rough, and the interpolation's noise can make it far too light.", "The remaining notes are on the crystal's structure and ground state.", "r²SCAN can choose the wrong magnetic order, or give one to a crystal that really has none."], "caution": "Some of these results are doubtful; see the notes after them.", "structure": {"cell": {"a": 4.644, "b": 7.071, "c": 5.306, "beta": 96.22}, "sites": [["Ag", "2i", 0, 0.2612, 0], ["Pb", "1g", 0.5, 0, 0.5], ["Ga", "1h", 0.5, 0.5, 0.5], ["F", "2m", 0.031, 0, 0.2396], ["F", "2n", 0.1447, 0.5, 0.2766], ["F", "4o", 0.3807, 0.3028, 0.7077]], "relaxed_in": "r²SCAN", "starting_structure": "a calculated one from the Alexandria database"}, "values": {"electron_mass_mₑ": "over 50", "electron_masses_by_direction_mₑ": {"along b": 33, "along a": "over 50", "normal to the ab plane": "over 50"}, "electron_density_of_states_mass_mₑ": 17, "effective_density_of_conduction_states_at_300_K_per_cm3": 1.7e+21, "distance_to_the_next_conduction_band_of_its_spin_eV": 2.93, "hole_mass_mₑ": 18, "hole_masses_by_direction_mₑ": {"along [101]": 8.1, "along b": 29, "at 8° from [10−1]": "over 50"}, "hole_density_of_states_mass_mₑ": 13, "effective_density_of_valence_states_at_300_K_per_cm3": 1.2e+21, "distance_to_the_next_valence_band_of_its_spin_eV": 0.23}, "ground_state": {"method": "r²SCAN", "program": "dft", "energy_above_hull_meV_per_atom": 55, "magnetic_order": "antiferromagnetic", "kind_of_order_is_decided_in_this_method": false}, "notes_on_the_results": {"notes": ["Electrons: 33.2 mₑ along b, 55 along a and 240 normal to the ab plane, with a harmonic mean of 57. Their density-of-states mass, with all bands and valleys, is 16.6 mₑ. At the edge's own wavevector, the next band of its spin lies 3.32 eV higher. Among the states within 0.1 eV of the edge, that vertical distance falls to about 2.93 eV.", "Holes: 8.14 mₑ along [101], 29.1 along b and 120 at 8° from [10−1], with a harmonic mean of 18.2. Their density-of-states mass, with all bands and valleys, is 13.1 mₑ. At the edge's own wavevector, the next band of its spin lies 0.32 eV lower. Among the states within 0.1 eV of the edge, that vertical distance falls to about 0.23 eV.", "The gap of these bands, 0.50 eV, is well under HSE06's, 0.99, so their edges may be other states than the real ones, or have other shapes.", "The magnetic cell is twice as large as the crystal's primitive cell. That folds the bands, so the next band can be the same one, brought from another wavevector.", "The remaining notes are on the crystal's structure and ground state.", "The magnetic order is undecided, since the lowest states are too close to rank with confidence.", "The gap depends on the order: in r²SCAN and on the same k-points, another state, with a net moment of 1.0 μB per formula unit, has a gap that is 0.25 eV narrower.", "Without a U, the gap in r²SCAN of a compound with moments on an open d shell can be several times too narrow."], "on_the_method": {"known_error": "We have no test on magnets or on bands as narrow as its electrons' and holes', whose masses depend strongly on the functional, and whose real carriers often hop as small polarons."}}, "run_times": {"this_property": ["r²SCAN single point with band energies, 4 runs (24 atoms, 128 k-points, spin-polarised): from 33 s (bands at 54 k-points) to 92 s (bands at 320 k-points) on 16 vCPUs (Intel Xeon), summing to 4.5 min.", "BoltzTraP2, band interpolation and Boltzmann transport (24 atoms, 12 bands, 118 irreducible k-points): 6 s on 4 vCPUs (AMD EPYC).", "Together these used 72 vCPU-minutes."]}}